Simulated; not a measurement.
{"formula": "NiP2O7", "space_group": "R-3", "property": "spin–orbit splittings at the band edges", "method": {"name": "r²SCAN with spin–orbit coupling", "program": "dft", "known_error": "In our tests on 11 semiconductors with no atom heavier than tellurium, r²SCAN's split-off energies were typically 5% under the measured ones (in Carrier and Wei, arXiv:cond-mat/0403409), while its gaps are usually too narrow, and its spin splittings have had only one test against measurement (Sakano et al., arXiv:1205.3005)."}, "notes": ["The bands, and so the gap, were made self-consistent with spin–orbit coupling, with no atom moved.", "The crystal has an inversion, which with time reversal keeps every level twofold, so no band's spins are split.", "Coordinates of k are in the reciprocal axes of the conventional cell.", "The remaining notes are on the crystal's structure and ground state.", "In a compound of low-spin Fe, Co or Ni without moments, the gap in r²SCAN+U can be too wide as well as too narrow."], "caution": "The crystal's structure or ground state is in some doubt; see the notes after the results.", "values": {"r²SCAN_gap_without_the_coupling_eV": 1.35, "r²SCAN_gap_with_the_coupling_eV": 1.35, "valence_top_at": "near k = (0.57, −0.27, 0.04)", "conduction_bottom_at": "zone-boundary point k = (0, 0.5, 1)", "valence_spin_splitting_meV": 0, "valence_spin_splitting_coefficient_α_eV_Å": 0, "conduction_spin_splitting_meV": 0, "conduction_spin_splitting_coefficient_α_eV_Å": 0}, "structure": {"cell": {"a": 4.679, "c": 18.351}, "sites": [["Ni", "3a", 0, 0, 0], ["P", "6c", 0, 0, 0.4143], ["O", "3b", 0, 0, 0.5], ["O", "18f", 0.0024, 0.3693, 0.2733]], "relaxed_in": "r²SCAN+U (U = 2.4 eV on Ni)", "starting_structure": "a calculated one from the Alexandria database"}, "ground_state": {"method": "r²SCAN+U", "program": "dft", "energy_above_hull_meV_per_atom": 189, "magnetic_order": "none", "kind_of_order_is_decided_in_this_method": false}, "notes_on_the_results": {"notes": ["Without the coupling, neither edge is a threefold level that lies clear of the other bands, so no split-off energy is given.", "The remaining notes are on the crystal's structure and ground state.", "The crystal's relaxation began in space group P-1 with 20 atoms in the primitive cell, and ended within 0.03 Å of the higher symmetry of space group R-3.", "A rougher run with a net moment of 2 μB held in the primitive cell lay 143 meV per atom lower, so a state with moments probably lies lower."]}, "run_times": {"this_property": ["r²SCAN single point, 2 runs: 8 s (10 atoms, 320 k-points) and 15 s (20 atoms, 45 k-points) on 4 vCPUs (AMD EPYC).", "r²SCAN single point (20 atoms, 160 k-points): 10 s on 16 vCPUs (AMD EPYC).", "r²SCAN single point with band energies, 2 runs (10 atoms, 81 k-points): 7 s (bands at 37 k-points) and 12 s (bands at 99 k-points) on 4 vCPUs (AMD EPYC).", "r²SCAN+SOC single point with band energies (10 atoms, 81 k-points, with a search for the band edges over many further k-points): 10 s on 16 vCPUs (AMD EPYC).", "Together these used 8.1 vCPU-minutes."]}}